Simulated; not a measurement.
{"formula": "CaB6", "space_group": "Pm-3m", "property": "the elastic constants, and the bulk, shear and Young's moduli", "method": {"name": "small strains, starting from the crystal as relaxed in LDA", "program": "our DFT code", "run_in": "LDA", "as_run": ["Our DFT code strained the relaxed crystal, in LDA."], "in_general": "The cell is strained slightly along each independent direction, its atoms are relaxed, and the elastic constants are read from the stresses, in the ground state's own method and magnetic order. The moduli are Hill's means for a dense polycrystal at 0 K. They say how a perfect crystal gives at first, and nothing of when it yields or breaks. Our DFT code, VASP or ABINIT gives the forces and stresses, and our own scripts fit the constants to them. Outside our DFT code they also relax the atoms, and they correct VASP's stress for its cutoff."}, "notes": ["Our DFT code strained the relaxed crystal, in LDA."], "caution": "Some of these results are doubtful; see the notes after them.", "structure": {"cell": {"a": 4.088}, "sites": [["Ca", "1a", 0, 0, 0], ["B", "6f", 0.2016, 0.5, 0.5]], "relaxed_in": "LDA", "starting_structure": "a measured one from the Crystallography Open Database"}, "values": {"bulk_modulus_in_GPa": 159, "shear_modulus_in_GPa": 87, "Young's_modulus_in_GPa": 221}, "notes_on_the_results": {"notes": ["Elastic constants in GPa (atoms relaxed under strains of about 1%): C₁₁ = 461, C₁₂ = 8.0, C₄₄ = 39.8.", "A polycrystal, by Hill's mean: bulk modulus 159 GPa, shear modulus 86.9 GPa, Young's modulus 221 GPa, Poisson's ratio 0.27. The crystal is so anisotropic that the mean is only a rough guide, since Reuss's and Voigt's bounds put the shear modulus between 59.4 and 114 GPa."]}, "run_times": {"this_calculation": ["Our DFT code, LDA relaxation in a fixed cell for the elastic constants, 2 runs (7 atoms, 17×17×17 k-mesh): 14 s (4 steps) and 27 s (5 steps) on 16 vCPUs."]}}